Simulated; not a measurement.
{"formula": "CsYCdS3", "space_group": "Cmcm", "property": "electric field gradients and quadrupole couplings", "method": {"name": "r²SCAN+rVV10", "program": "dft", "known_error": "In our tests on 74 crystals, 83 quadrupole couplings of various elements lay typically 10% from the measured ones, and within 25% four times in five, though small ones can be far off."}, "notes": ["The gradients are for atoms at rest. Vzz is the tensor's principal value of largest size. A coupling is the size of eQVzz/h, for the isotope's tabulated quadrupole moment Q (Stone, IAEA, INDC(NDS)-0833, 2021). A site's number counts its element's sites in the structure's order.", "The remaining notes are on the crystal's structure and ground state.", "The gap in r²SCAN+rVV10 is typically 20 to 30% too narrow, by our tests."], "caution": "Some of these results are doubtful; see the notes after them.", "structure": {"cell": {"a": 4.114, "b": 15.322, "c": 10.725}, "sites": [["Cs", "4c", 0, 0.2615, 0.25], ["Y", "4a", 0, 0, 0], ["Cd", "4c", 0, 0.5452, 0.25], ["S", "4c", 0, 0.9456, 0.25], ["S", "8f", 0, 0.3821, 0.544]], "relaxed_in": "r²SCAN+rVV10", "starting_structure": "a calculated one from the Alexandria database"}, "values": {"sites": {"Cs": {"Vzz_1e21_V_per_m2": 6.67, "asymmetry": 0.22, "isotope": "133Cs", "quadrupole_coupling_size_MHz": 0.553, "highest_NQR_line_MHz": 0.118}, "Y": {"Vzz_1e21_V_per_m2": 4.23, "asymmetry": 0.67}, "Cd": {"Vzz_1e21_V_per_m2": -8.89, "asymmetry": 0.1}, "S1": {"Vzz_1e21_V_per_m2": 3.63, "asymmetry": 0.95, "Vzz_axis": "along a", "isotope": "33S", "quadrupole_coupling_size_MHz": 6.09, "highest_NQR_line_MHz": 3.47}, "S2": {"Vzz_1e21_V_per_m2": 7.44, "asymmetry": 0.15, "Vzz_axis": "towards a neighbouring Cd", "isotope": "33S", "quadrupole_coupling_size_MHz": 12.5, "highest_NQR_line_MHz": 6.26}}}, "ground_state": {"method": "r²SCAN+rVV10", "program": "dft", "energy_above_hull_meV_per_atom": 15, "magnetic_order": "none"}, "notes_on_the_results": {"notes": ["By Löwdin's projections, S1's p orbital along the axis of Vzz holds 1.64 electrons, and the two across it 1.66 each on average; S2's p orbital along the axis of Vzz holds 1.56 electrons, and the two across it 1.67 each on average. These counts move charge from anions to cations, so they compare only between sites with like neighbours, and to about 0.03 electron. In our tests an imbalance of under 0.2 electron followed the gradient poorly.", "Where the asymmetry is near 1, Vzz's sign and axis say little."]}, "run_times": {"this_property": ["r²SCAN+rVV10 single point with electric field gradients (12 atoms, 120 k-points): 18 s on 4 vCPUs (Intel Xeon).", "r²SCAN+rVV10 single point (12 atoms, 120 k-points): 35 s on 4 vCPUs (Intel Xeon).", "Together these used 3.5 vCPU-minutes."]}}